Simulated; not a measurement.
{"formula": "Cs2PS5", "space_group": "P-1", "property": "spin–orbit splittings at the band edges", "method": {"name": "r²SCAN with spin–orbit coupling", "program": "dft", "known_error": "In our tests on 11 semiconductors with no atom heavier than tellurium, r²SCAN's split-off energies were typically 5% under the measured ones (in Carrier and Wei, arXiv:cond-mat/0403409), while its gaps are usually too narrow, and its spin splittings have had only one test against measurement (Sakano et al., arXiv:1205.3005)."}, "notes": ["The bands, and so the gap, were made self-consistent with spin–orbit coupling, with no atom moved.", "The crystal has an inversion, which with time reversal keeps every level twofold, so no band's spins are split.", "Coordinates of k are in the reciprocal axes of the conventional cell.", "The remaining notes are on the crystal's structure and ground state.", "The gap in r²SCAN+rVV10 is typically 20 to 30% too narrow, by our tests."], "values": {"r²SCAN_gap_without_the_coupling_eV": 2.46, "r²SCAN_gap_with_the_coupling_eV": 2.46, "valence_top_at": "near k = (0.42, 0, 0.5)", "conduction_bottom_at": "Γ", "valence_spin_splitting_meV": 0, "valence_spin_splitting_coefficient_α_eV_Å": 0, "conduction_spin_splitting_meV": 0, "conduction_spin_splitting_coefficient_α_eV_Å": 0}, "structure": {"cell": {"a": 7.073, "b": 7.157, "c": 9.692, "alpha": 87.45, "beta": 87.64, "gamma": 86.48}, "sites": [["Cs", "2i", 0.1903, 0.3472, 0.3553], ["Cs", "2i", 0.2268, 0.7812, 0.9717], ["P", "2i", 0.2529, 0.2857, 0.7755], ["S", "2i", 0.0292, 0.1664, 0.7042], ["S", "2i", 0.2669, 0.28, 0.984], ["S", "2i", 0.311, 0.5269, 0.6751], ["S", "2i", 0.4152, 0.8966, 0.4575], ["S", "2i", 0.4947, 0.908, 0.2554]], "relaxed_in": "r²SCAN+rVV10", "starting_structure": "a guess, made by putting other elements into another crystal's structure, and relaxing or resizing it with learned potentials"}, "ground_state": {"method": "r²SCAN+rVV10", "program": "dft", "energy_above_hull_meV_per_atom": 0, "magnetic_order": "none"}, "notes_on_the_results": {"notes": ["Without the coupling, neither edge is a threefold level that lies clear of the other bands, so no split-off energy is given."]}, "run_times": {"this_property": ["r²SCAN single point (16 atoms, 24 k-points): 10 s on 4 vCPUs (AMD EPYC).", "r²SCAN single point (16 atoms, 90 k-points): 13 s on 16 vCPUs (Intel Xeon).", "r²SCAN single point with band energies, 3 runs (16 atoms, 24 k-points): from 6 s (bands at 15 k-points) to 13 s (bands at 89 k-points) on 16 vCPUs (Intel Xeon), summing to 31 s.", "r²SCAN+SOC single point with band energies (16 atoms, 24 k-points, with a search for the band edges over many further k-points): 24 s on 16 vCPUs (Intel Xeon).", "Together these used 19 vCPU-minutes."]}}